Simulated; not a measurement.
{"formula": "Sc2MgIn", "space_group": "Cmcm", "property": "Bader charges", "method": {"name": "r²SCAN, with Bader's analysis of the density", "program": "our DFT code", "known_error": "In our tests on over 100 crystals, our DFT code's and VASP's mean charges of an element differed by 0.01 e in the median, and by about 0.3 e at most, in perchlorates, where our DFT code's match a calculation with all the electrons."}, "notes": ["A Bader charge is not an oxidation state: in a salt it's usually smaller, and in an alloy it also counts how the atoms share the space.", "Our own script averages the atoms' charges, and gives any maximum of the density on a bond between two like atoms of a non-metal or metalloid to those atoms.", "Electrons between the atoms, as in an electride, count as an atom's unless the density has a maximum there."], "caution": "The crystal's structure or ground state is in some doubt; see the notes after the results.", "values": {"mean_charges_e": {"Sc": 1.16, "Mg": 0.42, "In": -2.73}, "mean_basin_volumes_Å3": {"Sc": 15.3, "Mg": 15.8, "In": 43.4}}, "structure": {"cell": {"a": 6.696, "b": 10.475, "c": 5.117}, "sites": [["Sc", "8g", 0.2443, 0.104, 0.25], ["Mg", "4c", 0, 0.36, 0.25], ["In", "4c", 0, 0.8455, 0.25]], "relaxed_in": "r²SCAN", "starting_structure": "a calculated one from the Open Quantum Materials Database"}, "ground_state": {"method": "r²SCAN", "program": "our DFT code", "energy_above_hull_meV_per_atom": 0, "magnetic_order": "antiferromagnetic"}, "notes_on_the_results": {"notes": ["The remaining notes are on the crystal's structure and ground state.", "An estimate puts this formula's other structure higher. It rests on a stored DFT result in VASP's r²SCAN, shifted by a fit to the scale of our DFT code's r²SCAN. Only the shift depends on a structure that a learned potential relaxed.", "DFT often gives a metal weak moments that the real one lacks, so this one's may not be real.", "In its magnetic order, a distortion strains the crystal by up to 0.7% and shifts atoms by up to 0.02 Å, which is averaged out in the structure that is given."]}, "run_times": {"this_property": ["Our DFT code, r²SCAN single point with Bader charges (16 atoms, 256 k-points, spin-polarised): 56 s on 16 vCPUs (AMD EPYC)."]}}